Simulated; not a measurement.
{"formula": "MnPd", "space_group": "P4/mmm", "property": "phonon spectrum", "method": {"name": "harmonic phonons by finite displacements in r²SCAN", "program": "The DFT code for the forces and phonopy 4.13 for the interpolation, with our own scripts for the force constants and sums", "known_error": "In our tests on crystals that r²SCAN makes magnetic metals, the highest optical frequency at Γ, without any longitudinal shift, was typically 4% from the measured one and at worst 19% (12 crystals), but it gave a stable ferromagnet (hcp Co) a large imaginary mode in two programs."}, "notes": ["The force constants are from frozen waves at 8 distinct wavevectors, on a superlattice that is at least 7 Å across.", "The electrons are smeared by 0.15 eV, which weakens any anomaly that comes from the Fermi surface.", "On a superlattice under 10 Å across the displacements may be off by 5% or more, since it has few of the long waves on which they rest.", "The sums over the modes are given whether or not the crystal survives to each temperature, and leave out anharmonicity, thermal expansion, the electrons' part and the spins' part.", "The k-points can move a metal's low modes far: in our tests a denser mesh raised one by half in one metal, and made a large imaginary one real in another.", "An instability that the Fermi surface causes between the calculated wavevectors could be missed, as could a weak one to a uniform strain.", "The Debye temperature is that of a Debye spectrum with the same mean frequency, and can lie far from the usual one, which rests on the sound waves.", "The dispersion's lines are in the reciprocal axes of the conventional cell, and run from Γ up to the wave that doubles the primitive cell. A point with * is interpolated, which is least sure for the lowest branches, and can make a real mode imaginary. On a superlattice under 10 Å across, a low mode with * can be off by half or more, as one was in our test of HfVGe.", "The remaining notes are on the crystal's structure and ground state.", "r²SCAN can give a metal moments that are too large, or that the real one lacks, and can choose the wrong order.", "r²SCAN's large moments on Mn made several metals' volumes over 5% too large in our tests."], "caution": "The crystal's structure or ground state is in some doubt; see the notes after the results.", "structure": {"cell": {"a": 2.847, "c": 3.626}, "sites": [["Mn", "1a", 0, 0, 0], ["Pd", "1d", 0.5, 0.5, 0.5]], "relaxed_in": "r²SCAN", "starting_structure": "a calculated one from the Materials Project"}, "values": {"has_imaginary_modes": false, "highest_frequency_cm-1": 242, "optical_frequencies_at_gamma_cm-1": [179, 179, 224], "frequencies_at_zone_boundary_cm-1": {"R": [87, 113, 115, 142, 227, 234], "Z": [108, 108, 142, 164, 164, 242], "X": [113, 136, 157, 183, 203, 224], "A": [133, 181, 181, 196, 209, 209], "M": [144, 149, 149, 188, 229, 229]}, "dispersion_cm-1": {"(ζ, 0, 0)": {"ζ = 0": [0, 0, 0, 179, 179, 224], "ζ = 1/8*": [42, 49, 71, 177, 187, 221], "ζ = 1/4*": [77, 92, 130, 171, 204, 215], "ζ = 3/8*": [103, 123, 162, 169, 207, 219], "ζ = 1/2": [113, 136, 157, 183, 203, 224]}, "(ζ, ζ, 0)": {"ζ = 0": [0, 0, 0, 179, 179, 224], "ζ = 1/8*": [61, 67, 95, 183, 187, 219], "ζ = 1/4": [110, 116, 154, 195, 205, 207], "ζ = 3/8*": [139, 140, 156, 193, 220, 222], "ζ = 1/2": [144, 149, 149, 188, 229, 229]}, "(0, 0, ζ)": {"ζ = 0": [0, 0, 0, 179, 179, 224], "ζ = 1/8*": [38, 38, 57, 178, 178, 226], "ζ = 1/4*": [72, 72, 103, 173, 173, 232], "ζ = 3/8*": [97, 97, 133, 167, 167, 239], "ζ = 1/2": [108, 108, 142, 164, 164, 242]}}, "density_of_states": {"bin_width_cm-1": 20, "percent_of_modes": [0, 0, 1, 2, 6, 13, 15, 14, 10, 11, 16, 13, 0]}, "mean_frequency_cm-1": 163, "mean_frequency_by_element_cm-1": {"Mn": 185, "Pd": 140}, "debye_temperature_of_the_mean_frequency_K": 312, "widest_gap_cm-1": 0, "zero_point_energy_meV_per_atom": 30.2, "vibrational_free_energy_meV_per_atom": {"50 K": 30, "100 K": 27, "200 K": 9, "298 K": -20, "600 K": -152, "1000 K": -387}, "vibrational_entropy_J_per_K_mol_atoms": {"50 K": 2.4, "100 K": 10.1, "200 K": 23.7, "298 K": 32.9, "600 K": 49.8, "1000 K": 62.4}, "isochoric_heat_capacity_J_per_K_mol_atoms": {"50 K": 6.3, "100 K": 16.1, "200 K": 22.1, "298 K": 23.6, "600 K": 24.6, "1000 K": 24.8}, "isochoric_specific_heat_at_298_K_J_per_g_K": 0.293, "mean_on_site_force_constant_N_per_m": {"Mn": 116, "Pd": 134}, "rms_displacement_along_one_axis_at_298_K_Å": {"Mn": 0.073, "Pd": 0.069}, "rms_displacement_along_one_axis_at_0_K_Å": {"Mn": 0.042, "Pd": 0.035}, "rms_displacement_by_axis_at_298_K_Å": {"Mn": {"c": 0.07, "perpendicular to c": 0.074}, "Pd": {"c": 0.073, "perpendicular to c": 0.068}}}, "ground_state": {"method": "r²SCAN", "program": "dft", "energy_above_hull_meV_per_atom": 0, "magnetic_order": "antiferromagnetic"}, "notes_on_the_results": {"notes": ["The zone's boundary is listed only where a wave doubles the cell. The softest mode there has 76% of its kinetic energy on Pd and 24% on Mn. Pd moves furthest.", "The spectrum has no gap wider than 6 cm⁻¹.", "The forces are those of its calculated antiferromagnetic order at 0 K.", "The remaining notes are on the crystal's structure and ground state.", "The crystal's relaxation began in space group Pm-3m with 2 atoms in the primitive cell, and didn't keep that symmetry.", "Against the structure on which the magnetic orders were first compared, the lowest one's relaxation strains the crystal by up to 15.3%."]}, "run_times": {"this_property": ["r²SCAN single point (4 atoms, 3,920 k-points, spin-polarised): 16 s on 4 vCPUs (AMD EPYC).", "r²SCAN single point, 12 runs (spin-polarised): from 45 s (4 atoms, 3,920 k-points) to 5.8 min (8 atoms, 1,960 k-points) on 16 vCPUs, summing to 37 min.", "phonopy, phonon spectrum and thermal properties from given force constants (2 atoms): 1 s on 4 vCPUs (AMD EPYC).", "phonopy, phonon density of states from given force constants (2 atoms): 1 s on 4 vCPUs (AMD EPYC).", "phonopy, phonon dispersion from given force constants (2 atoms): 1 s on 4 vCPUs (AMD EPYC).", "Together these used 9.9 vCPU-hours."]}}